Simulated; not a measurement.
{"formula": "K5EuTaP4", "space_group": "Cc", "property": "magnetic ordering temperature, exchange couplings and magnons", "method": {"name": "r²SCAN+U (U = 5.4 eV on Eu) linear response, with a classical Monte Carlo", "program": "The DFT code and UppASD 6.0.2", "known_error": "It gave 0.5 to 2.9 times the measured one, and came within a quarter for none."}, "notes": ["These values belong to the calculated collinear order, which may well not be the real one, and another order would have others.", "The spins are turned slightly, with all the electrons free to relax, and the energy is mapped on E = −Σ J e·e over pairs of unit vectors, so a positive J favours parallel spins.", "The model leaves out anisotropy, which can hold a collinear order against a small gain.", "The Curie–Weiss temperature is much rougher than an ordering temperature, and can have the wrong sign where couplings compete.", "A coupling's neighbours are the number of such pairs that an atom of its first site has, on average.", "With the same couplings, quantum spins S would have mean-field and Curie–Weiss temperatures (S + 1)/S times as large as these classical ones.", "The model leaves out the spins' dipolar energy, which matters where they order at a few kelvin.", "With a U the couplings and magnons may still be too strong. Classical spins order too low, which can hide that in the temperature.", "The values leave out spin–orbit coupling.", "The remaining notes are on the crystal's structure and ground state.", "r²SCAN can make the volume of a compound of divalent Eu 5% too small.", "r²SCAN puts europium's filled 4f states too high, so the real gap may be much wider than r²SCAN's.", "The ground state's two gaps alone don't show whether spin–orbit coupling has inverted the bands.", "With spin–orbit coupling a gap in r²SCAN+rVV10 is usually too narrow, unless the bands are inverted, so it needn't be nearer the real one than the gap without.", "r²SCAN+rVV10 can choose the wrong magnetic order, or give one to a crystal that really has none."], "caution": "Some of these results are doubtful; see the notes after them.", "structure": {"cell": {"a": 9.996, "b": 17.508, "c": 7.603, "beta": 93.66}, "sites": [["K", "4a", 0, 0.029, 0], ["K", "4a", 0.0069, 0.3615, 0.316], ["K", "4a", 0.2295, 0.4289, 0.7685], ["K", "4a", 0.2933, 0.0681, 0.344], ["K", "4a", 0.2963, 0.265, 0.4987], ["Eu", "4a", 0.2019, 0.235, 0.0084], ["Ta", "4a", 0.0034, 0.1698, 0.6049], ["P", "4a", 0.0211, 0.1737, 0.2915], ["P", "4a", 0.1972, 0.1077, 0.7395], ["P", "4a", 0.2981, 0.3919, 0.1736], ["P", "4a", 0.4982, 0.2017, 0.2157]], "relaxed_in": "r²SCAN+rVV10", "starting_structure": "a guess, made by putting other elements into another crystal's structure, and relaxing or resizing it with learned potentials"}, "values": {"curie_temperature_K": null, "mean_field_temperature_K": null, "curie_weiss_temperature_K": -7.6, "model_keeps_the_order": false, "magnon_bandwidth_meV": null, "mean_spins_with_what_they_induce_μB": {"Eu": 7.0}, "chief_couplings": [{"pair": "Eu–Eu", "distance_Å": 6.11, "neighbours": 2, "J_meV": -1.02}, {"pair": "Eu–Eu", "distance_Å": 6.49, "neighbours": 2, "J_meV": 0.04}]}, "ground_state": {"method": "r²SCAN+rVV10", "program": "dft", "energy_above_hull_meV_per_atom": 0, "magnetic_order": "ferromagnetic", "kind_of_order_is_decided_in_this_method": false}, "notes_on_the_results": {"notes": ["Europium's couplings are weak, so they can be sensitive to the PAW data, to the U, and to the orbitals on which that acts, which here are orthogonalised pseudo-atomic ones.", "In this calculation it is an insulator.", "All of one atom's couplings add up to: Eu −1.97 meV. The model fades them out between 7 and 14 Å, and each sum is of the faded ones, though the chief couplings are given whole.", "Cooled in UppASD, the model ends in a spiral or canted state, 2.0 meV per spin below this order. In that state the Eu–Eu pairs at 6.11 Å that are parallel in this order have a mean cosine of −1.00, and the Eu–Eu pairs at 7.60 Å that are parallel in this order have a mean cosine of −1.00.", "In a classical Monte Carlo (UppASD) the cooled state orders at 1.5 K, against 8.2 K in mean field. Since that state isn't the collinear order that was calculated, neither of its temperatures is given as a value. Couplings from small turns may not hold so far from the calculated order, so they suggest only that turning some spins would lower it. In one direction its order has next to no stiffness, since its layers or chains are hardly coupled or since couplings cancel, and a lone layer or chain of such spins never quite orders. So the Monte Carlo's figure is only an estimate: the temperature at which the order spreads across the finite sample that was simulated, or across one of its layers. Whether and where the real crystal orders would depend on its anisotropy and on quantum fluctuations, which are left out.", "The response is on a k-mesh of 36 points, with a smearing of 0.05 eV.", "The remaining notes are on the crystal's structure and ground state.", "The magnetic order is undecided, since the lowest states are too close to rank with confidence."]}, "run_times": {"this_property": ["r²SCAN+U single point (22 atoms, 24 k-points, spin-polarised, light settings): 30 s on 16 vCPUs (Intel Xeon).", "r²SCAN+U single point with exchange couplings (22 atoms, 36 k-points, spin-polarised): 11 min on 16 vCPUs (Intel Xeon).", "UppASD, classical Heisenberg Monte Carlo temperature scan with the model's ground state (2 spins and 38 couplings per cell, supercells of some thousands of spins): 2.2 min on 2 vCPUs (AMD EPYC).", "Together these used 3.2 vCPU-hours."]}}